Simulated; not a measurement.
{"formula": "BaSn2O3", "space_group": "C2", "property": "relaxed structure and formation energy", "method": {"name": "r²SCAN", "program": "dft", "known_error": "On oxides and halides in our tests, it missed measured formation enthalpies by 0.07 eV per atom and volumes by 1% on average. Its competing phases and elements may have used any of our builds. Put on one zero, their energies agreed within 0.13 meV per atom in nine of ten, but about one magnetic run in fifty ended in another state."}, "notes": ["A learned potential took the relaxation's first steps, and DFT finished it. No distortion of lower symmetry was looked for, except any that an order of spins or orbitals brings, so the crystal may be unstable against one.", "The values with spin–orbit coupling rest on a further run, with no atom moved. All the others leave it out.", "The hull is built from a list of measured and predicted phases of these elements, in the same method. Most of those were relaxed by a learned potential and then loosely by DFT, which in a few left the potential's cell as it was.", "A label such as Ba1 counts that element's sites, in the structure's order.", "The formation energy is relative to bcc Ba, grey Sn and O₂ molecules.", "The gap in r²SCAN is typically 20 to 30% too narrow, by our tests."], "structure": {"cell": {"a": 10.731, "b": 5.851, "c": 8.148, "beta": 92.01}, "sites": [["Ba", "2a", 0, 0, 0], ["Ba", "2b", 0, -0.0066, 0.5], ["Sn", "4c", 0.1772, 0.5013, 0.7225], ["Sn", "4c", 0.1781, 0.4699, 0.1982], ["O", "4c", 0.1396, 0.8496, 0.7587], ["O", "4c", 0.1401, 0.1289, 0.2627], ["O", "4c", 0.163, 0.3767, 0.9549]], "relaxed_in": "r²SCAN", "before_relaxation": {"source": "a calculated one from the Open Quantum Materials Database", "space_group": "C2", "cell": {"a": 10.758, "b": 5.873, "c": 8.119, "beta": 92.92}, "sites": [["Ba", "2a", 0, 0, 0], ["Ba", "2b", 0, 0.0023, 0.5], ["Sn", "4c", 0.1727, 0.4984, 0.7184], ["Sn", "4c", 0.1801, 0.471, 0.2003], ["O", "4c", 0.1352, 0.8479, 0.7569], ["O", "4c", 0.1432, 0.1276, 0.2671], ["O", "4c", 0.1602, 0.3716, 0.9541]]}}, "values": {"formation_energy_eV_per_atom": -1.961, "energy_above_hull_meV_per_atom": 92, "cohesive_energy_eV_per_atom": 4.81, "band_gap_eV": 2.05, "gap_is_direct": false, "least_direct_gap_eV": 2.24, "density_g_per_cm3": 5.49, "volume_Å3_per_atom": 21.3, "magnetic_order": "none", "formation_energy_with_spin_orbit_eV_per_atom": -1.954, "band_gap_with_spin_orbit_eV": 2.02, "least_direct_gap_with_spin_orbit_eV": 2.21, "dimensions_of_bonding": 3, "is_polar": true, "nearest_neighbours_Å": {"Sn–O": 2.04, "Ba–O": 2.61}, "neighbours": {"Ba1": "6 O (2 at 2.66, 2 at 2.68 and 2 at 2.85 Å) [2 more O at 3.69 Å]", "Ba2": "4 O (2 at 2.61 and 2 at 2.68 Å) [BaO₄, with angles of 80, 111, 143 and 145°]", "Sn1 and Sn2": "3 O at 2.04 to 2.11 Å [distorted SnO₃ trigonal pyramid]", "O1 and O2": "2 Sn at 2.10 to 2.11 Å (99 to 100° apart) and 2 Ba at 2.61 to 2.68 Å", "O3": "2 Sn at 2.04 and 2.06 Å (143° apart) and 1 Ba at 2.85 Å"}, "shortest_distances_of_other_pairs_Å": {"Sn–Sn": 3.21, "Ba–Sn": 3.69}, "lowest_mixture_of_other_formulas": [{"formula": "BaSnO3", "space_group": "Pm-3m", "share_of_atoms": 0.833, "formation_energy_eV_per_atom": -2.463, "structure_is_from": "the Materials Project"}, {"formula": "Sn", "share_of_atoms": 0.167}], "energy_above_that_mixture_meV_per_atom": 92}, "notes_on_the_results": {"notes": ["Through its 6 O, Ba1 shares edges with 2 Ba and 2 Sn, and corners with 8 Sn. Through its 4 O, Ba2 shares edges with 2 Ba, and corners with 8 Sn. Through its 3 O, Sn1 shares an edge with 1 Sn, and corners with 5 Ba and 1 Sn (Sn–O–Sn 143°). Through its 3 O, Sn2 shares edges with 1 Ba and 1 Sn, and corners with 3 Ba and 1 Sn (Sn–O–Sn 143°).", "Another structure of this formula, one from OQMD in space group C2/c, lies 8 meV per atom below the crystal. That structure has a formation energy of −1.969 eV per atom and 20.9 Å³ per atom, and is listed with 12 atoms in its primitive cell. On its own mesh of k-points, that structure's gap is 1.4 eV in r²SCAN.", "No moments survive from a start with parallel spins.", "The band gap is indirect, from a point near k = (0.33, 0.01, −0.06) to a point near k = (0.74, 0.39, −0.02). The least direct gap lies at a point near k = (0.6, 0.37, −0.05). Here k is in the reciprocal axes of the conventional cell."]}, "run_times": {"relaxation_and_ground_state": ["The learned potential PET-MAD, first guess at the structure, which DFT may not use (12 atoms): 13 s on 4 vCPUs (AMD EPYC).", "r²SCAN single point, 3 runs (12 atoms): from 10 s (24 k-points) to 27 s (160 k-points) on 4 vCPUs (AMD EPYC), summing to 57 s.", "r²SCAN relaxation (12 atoms, 36 k-points, 6 steps): 23 s on 4 vCPUs (AMD EPYC).", "r²SCAN single point with band energies, 3 runs (12 atoms, 36 k-points): from 12 s (bands at 70 k-points) to 14 s (bands at 75 k-points) on 16 vCPUs (AMD EPYC), summing to 39 s.", "r²SCAN single point with band energies (12 atoms, 36 k-points, bands at 30 k-points): 16 s on 4 vCPUs (AMD EPYC).", "r²SCAN+SOC single point with band energies (12 atoms, 24 k-points, bands at 14 k-points): 16 s on 16 vCPUs (AMD EPYC).", "Together these used 22 vCPU-minutes."]}}